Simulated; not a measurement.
{"material": "bilayer BiSe₂O₅(OH)", "family": "bilayers of layered halides, oxides and other crystals", "design": {"layer": "BiSe2O5(OH)"}, "joint": "bilayer BiSe₂O₅(OH)", "method": "Two layers in vacuum, at 0 K, with their atoms and lattice relaxed in r²SCAN+rVV10 (PAW, 500 eV, and 700 eV for the lattice). They are also pressed up to 1.2 Å closer and relaxed again, and the lower minimum is kept. Stiffnesses are those between the layers' centres of mass, with each plane of atoms free to move as a whole, and that for shear is the mean of two directions. The parted layers keep the joint's lattice. Where a crystal has two unlike gaps that alternate, only one is calculated. Band gaps are found on a k-mesh, where any spin–orbit shift is r²SCAN's, and any shift to HSE06 is interpolated from a mesh that may be coarser. Energies and forces have no spin–orbit coupling or dipole correction. No other stacking, magnetic order or charge-density wave is sought.", "check_against_measurements": {"summary": "The gap was compared with those of 43 bulk crystals (Crystallography Open Database), 36 of them with halogens outermost. On the 40 that gave a value it was 0.02 Å too wide on average, and 0.11 Å off in a change between two of them, against 1.0 Å for predicting none. Only three had gaps under 2 Å, which came out about 0.16 Å too narrow, and without them the error is 0.09 Å against 0.46. All but one had at most 8 atoms in a layer's cell, as only half of the list does. The comparison leaves out hydroxides, which are unchecked, and five layers with pnictogens outermost that had been compared earlier, one of which was 1.1 Å wider than its bulk crystal. The stiffnesses were compared with 13 crystals' each, nearly all from a bulk crystal's elastic constants or vibrations, which needn't be a bilayer's. A change in the shear stiffness was off by a factor of 2.3, against 2.7 for predicting none, and one in the normal stiffness by a factor of 2.6, which is no better than predicting none. Without that same pnictogen the factors are 1.5 and 1.9. The work of separation is unchecked.", "properties": {"gap between the layers": {"bar": "met", "least_change_taken_as_resolved": "0.35 Å"}}, "failed": {"normal stiffness": "an error in a change of 0.96 in the logarithm, against a bar of 0.25 and 0.88 for predicting no change"}}, "start": "The layers began as they lie in a library's structure of the crystal, in space group 9, which a learned potential had relaxed. Their gap began at 2.40 Å. Once relaxed, they were pressed 1.2 Å closer and relaxed again, which led to the same energy, within 0.002 J/m².", "spins": "The calculation has no spin polarisation.", "k_mesh": [12, 13], "values": {"normal_stiffness_GPa_per_nm": 59.7, "breathing_mode_per_cm": 29.5, "breathing_mode_share_of_rigid_motion": 0.9, "shear_stiffness_GPa_per_nm": 35.0, "shear_modes_per_cm": [19.3, 23.5], "gap_between_outermost_nuclei_angstrom": 1.93, "nearest_atoms": "H–O", "nearest_distance_angstrom": 2.97, "work_of_separation_J_per_m2": 0.319, "rigid_pull_angstrom_and_J_per_m2": [[-0.36, 0.0677], [-0.18, 0.0141], [0.0, 0.0], [0.18, 0.0098], [0.36, 0.0328], [0.54, 0.0618], [0.72, 0.0925], [0.9, 0.122], [1.08, 0.149]], "one_layer_as_it_lies_in_the_joint": {"method": "HSE06 plus r²SCAN's spin–orbit shift", "band_gap_eV": 4.33}, "bilayer": {"method": "HSE06 plus r²SCAN's spin–orbit shift", "band_gap_eV": 4.3}}, "structure_before_relaxing": {"lattice_angstrom": [[4.6224, 0.0, 0.0], [-1.09, 4.4921, 0.0], [0.0, 0.0, 29.16]], "symbols": ["Bi", "Se", "O", "O", "Se", "O", "O", "O", "O", "H", "Bi", "O", "Se", "O", "O", "O", "Se", "O", "O", "H"], "positions_angstrom": [[-0.568, 2.547, 9.472], [1.65, 0.704, 7.553], [1.032, 1.08, 9.179], [1.015, 3.107, 11.166], [2.453, 0.092, 11.959], [3.268, 1.228, 7.7], [3.765, 0.715, 11.075], [0.73, 3.493, 7.838], [2.276, 3.904, 13.38], [3.038, 3.404, 13.005], [2.627, 0.072, 17.7], [2.798, 1.741, 19.393], [0.313, 1.792, 15.78], [0.441, 3.488, 15.927], [0.824, 1.281, 17.406], [3.24, 1.556, 16.065], [-0.471, 2.429, 20.187], [-0.175, 3.85, 19.303], [3.275, 3.155, 21.607], [2.61, 3.778, 21.232]], "layer": [0, 0, 0, 0, 0, 0, 0, 0, 0, 0, 1, 1, 1, 1, 1, 1, 1, 1, 1, 1]}, "structure": {"lattice_angstrom": [[4.4841, 0.085, 0.0], [-0.973, 4.31, 0.0], [0.0, 0.0, 27.0]], "symbols": ["Bi", "Se", "O", "O", "Se", "O", "O", "O", "O", "H", "Bi", "O", "Se", "O", "O", "O", "Se", "O", "O", "H"], "positions_angstrom": [[-0.849, 2.562, 8.912], [1.414, 0.929, 7.035], [0.948, 1.386, 8.659], [0.433, 3.238, 10.88], [2.374, 0.181, 11.491], [3.076, 1.249, 7.209], [3.337, 0.665, 10.195], [0.391, 3.565, 7.248], [2.615, 3.491, 12.303], [3.451, 3.499, 11.761], [2.598, 0.01, 16.108], [2.838, 1.718, 17.711], [0.339, 1.771, 14.233], [0.368, 3.459, 14.382], [0.894, 1.381, 15.851], [3.182, 1.528, 14.494], [-0.169, 2.157, 18.332], [-0.061, 3.684, 17.621], [3.774, 2.725, 19.965], [2.982, 3.278, 19.877]], "layer": [0, 0, 0, 0, 0, 0, 0, 0, 0, 0, 1, 1, 1, 1, 1, 1, 1, 1, 1, 1]}, "run_times": ["r²SCAN+rVV10 relaxation of the lattice in the DFT code, 3 runs (20 atoms): 1,021 to 2,149 s each on 16 vCPUs (AMD EPYC, Intel Xeon).", "r²SCAN+rVV10 relaxation, 3 runs (10 to 20 atoms): 69 to 207 s each on 16 vCPUs (AMD EPYC).", "r²SCAN+rVV10 single points, 13 runs (20 atoms): 136 to 622 s each on 16 vCPUs (AMD EPYC, Intel Xeon).", "r²SCAN+rVV10 band edges, 4 runs (10 to 20 atoms): 14 to 41 s each on 16 vCPUs (AMD EPYC).", "r²SCAN spin–orbit band edges (10 atoms): 99 s on 16 vCPUs (AMD EPYC).", "HSE06 band edges, 2 runs (10 to 20 atoms): 197 to 471 s each on 16 vCPUs (AMD EPYC).", "r²SCAN spin–orbit band edges (20 atoms): 189 s on 60 vCPUs (Intel Xeon)."]}